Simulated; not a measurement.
{"formula": "Pd7ZnBi2As2", "space_group": "C2/m", "property": "optical response and colour of a metal", "method": {"name": "r²SCAN", "program": "dft", "known_error": "In our tests on 21 metals, its reflectance near 633 nm missed the measured one by 4 percentage points in the median, but by 19 to 28 in copper, TiN and AuAl₂, and in an earlier test by 38 in VN."}, "notes": ["The spectrum is that of independent particles, without local fields or spin–orbit coupling. The free electrons' damping isn't calculated, but taken as 0.1 eV. The transitions between bands are smeared by 0.1 eV, and their lifetimes, which would smooth peaks and dips, are left out.", "A reflectance is a flat surface's at normal incidence, and the colour is that of its mirror reflection in daylight. They and ε are means over polarisations. The film is free-standing and has that mean ε, and the sunlight is AM1.5G. The sphere is far smaller than the wavelength, and a value for a range is a mean over photon energy.", "The lowest plasmon is taken as the first energy at which ε₁ rises through zero with an ε₂ under 2, or under 5 if that zero is sharp."], "values": {"unscreened_plasma_energy_of_free_electrons_eV": 4.28, "least_unscreened_plasma_energy_over_polarisations_eV": 2.58, "polarisation_of_plasmon_and_onset": "in the direction in which the crystal conducts best", "lowest_plasmon_eV": null, "interband_onset_eV": null, "reflectance_percent": {"450 nm": 62, "550 nm": 65, "633 nm": 70, "650 nm": 70}, "permittivity_at_633_nm": {"ε1": -14, "ε2": 21}, "interband_ε2": {"0.5 eV": 78, "0.75 eV": 51, "1 eV": 50, "1.25 eV": 51, "1.5 eV": 38, "2 eV": 20, "3 eV": 11, "5 eV": 5.1}, "plasmonic_quality_−ε1/ε2_at_633_nm": 0.66, "colour_CIELAB": {"L*": 85, "a*": 2, "b*": 3, "C*": 4}, "sunlight_absorbed_by_an_opaque_piece_percent": 32, "daylight_through_a_10_nm_film_percent": 23, "width_of_hyperbolic_range_eV": 0.0, "absorption_of_a_small_sphere_in_water_um2_per_um3": {"400 to 700 nm": 15, "700 to 1350 nm": 3.2}, "mean_interband_ε2_from_800_to_2500_nm": 52}, "structure": {"cell": {"a": 5.665, "b": 5.671, "c": 14.1, "beta": 96.75}, "sites": [["Pd", "2a", 0, 0, 0], ["Pd", "4i", 0.1286, 0, 0.4126], ["Pd", "8j", 0.21, 0.2501, 0.8659], ["Zn", "2b", 0, 0.5, 0], ["Bi", "4i", 0.3715, 0, 0.5992], ["As", "4i", 0.0698, 0, 0.2357]], "relaxed_in": "r²SCAN", "starting_structure": "a calculated one from the Alexandria database"}, "ground_state": {"method": "r²SCAN", "program": "dft", "energy_above_hull_meV_per_atom": 86, "magnetic_order": "none"}, "notes_on_the_results": {"notes": ["The free electrons' plasma energy is 4.28 eV (5.0 along b, 4.8 at 5° from a and 2.6 nearly perpendicular to the ab plane). The plasmon is given for light polarised in the direction in which the crystal conducts best. That polarisation's ε₁ first rises through zero at 0.94 eV, but with an ε₂ of 48 that is too damped to count as a plasmon. That polarisation has no plasmon up to 24 eV.", "For light polarised in the direction in which the crystal conducts best, the ε₂ of the transitions between bands is already over 1 at 0.3 eV, the lowest energy that is looked at, so no onset is given.", "At 633 nm, by axis, ε is −20 + 19i along b, −16 + 21i perpendicular to the bc plane and −6.5 + 24i along c. Depending on the polarisation, the reflectance runs from 62 to 76%, a contrast of 14 points.", "The absorption of a small sphere of it in water has no strong, clear peak between 0.5 and 5 eV, but rises to 98 μm² per μm³ by 5 eV. The sphere's plasmon needs ε₁ near −3.5 and a small ε₂.", "From 0.3 eV, the lowest energy that is looked at, to 1.16 eV, ε₁ is negative for one polarisation and positive for another, and that is the widest of several such stretches. But to count as hyperbolic it has to be larger in size than ε₂ in both, and no such range is 0.05 eV wide. Within that stretch it comes nearest at 0.41 eV, where ε is −137 + 111i along b and 19 + 100i nearly perpendicular to the ab plane."]}, "run_times": {"this_property": ["r²SCAN single point with independent-particle optics (12 atoms, 288 k-points, 144-point k-mesh for the optics, 204 bands, k·p interpolation between the k-points): 97 s on 16 vCPUs (Intel Xeon)."]}}